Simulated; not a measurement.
{"formula": "Rh8Zn5B4", "space_group": "Cmmm", "property": "vacancy", "of": {"defect": "B vacancy", "charge": 0}, "method": {"name": "r²SCAN supercell, relaxed in a fixed cell", "program": "dft", "known_error": "In 25 pure metals the vacancy's energy was 0.3 eV from the measured one on average and up to 1.1 eV off; no alloy or metallic compound was checked, and of magnetic compounds only two oxides, whose O vacancies were 0.3 and 0.9 eV too high."}, "notes": ["It is in a supercell of 68 atoms that repeats every 9.9 Å.", "In the compound the chemical potential of B is at most its element's, and wherever it is lower, the vacancy costs less by as much."], "values": {"formation_energy_with_its_atom_put_in_its_element_eV": 0.88, "the_same_with_no_atom_moved_eV": 1.2, "element_as": "α-rhombohedral B (space group R-3m)", "change_of_net_moment_muB": 0.0}, "structure": {"cell": {"a": 8.422, "b": 16.947, "c": 2.838}, "sites": [["Rh", "4e", 0.25, 0.25, 0], ["Rh", "4i", 0, 0.1219, 0], ["Rh", "8p", 0.1736, 0.4072, 0], ["Zn", "2c", 0.5, 0, 0.5], ["Zn", "4h", 0.1466, 0, 0.5], ["Zn", "4j", 0, 0.304, 0.5], ["B", "8q", 0.1879, 0.155, 0.5]], "relaxed_in": "r²SCAN", "starting_structure": "a calculated one from the Materials Project"}, "ground_state": {"method": "r²SCAN", "program": "dft", "energy_above_hull_meV_per_atom": 5, "magnetic_order": "none"}, "notes_on_the_results": {"notes": ["Relaxing moves the nearest atoms: 6 Rh by 0.03 Å outwards on average.", "A learned potential (PET-OMat) gave DFT its first guess, and found no other low minimum by pushing the atoms around this vacancy."]}, "run_times": {"this_property": ["The learned potential PET-OMat, relaxations of a supercell with a vacancy (67 atoms, 1 defect position): 27 s on 16 vCPUs (AMD EPYC).", "r²SCAN relaxation in a fixed cell, 2 runs (3×3×3 k-mesh, 4 steps): 70 s (68 atoms) and 78 s (67 atoms) on 16 vCPUs (AMD EPYC).", "r²SCAN single point, 5 runs: from 54 s (67 atoms, 3×3×3 k-mesh) to 6.6 min (67 atoms, 192 k-points) on 16 vCPUs (AMD EPYC), summing to 13 min.", "r²SCAN single point (17 atoms, 108 k-points): 19 s on 4 vCPUs (AMD EPYC).", "Together these used 4.2 vCPU-hours.", "Its runs, timed or not, include those on the perfect crystal, but not any shared ones behind its element's energy."]}}